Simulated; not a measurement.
{"formula": "CaIrGaAl", "space_group": "C2/m", "property": "Bader charges", "method": {"name": "r²SCAN, with Bader's analysis of the density", "program": "our DFT code", "known_error": "In our tests on over 100 crystals, our DFT code's and VASP's mean charges of an element differed by 0.01 e in the median, and by about 0.3 e at most, in perchlorates, where our DFT code's match a calculation with all the electrons."}, "notes": ["A Bader charge is not an oxidation state: in a salt it's usually smaller, and in an alloy it also counts how the atoms share the space.", "Our own script averages the atoms' charges, and gives any maximum of the density on a bond between two like atoms of a non-metal or metalloid to those atoms.", "Electrons between the atoms, as in an electride, count as an atom's unless the density has a maximum there.", "The values leave out spin–orbit coupling."], "values": {"mean_charges_e": {"Ca": 1.39, "Ir": -2.9, "Ga": 0.02, "Al": 1.48}, "mean_basin_volumes_Å3": {"Ca": 14.1, "Ir": 33.2, "Ga": 19.3, "Al": 12.2}}, "structure": {"cell": {"a": 10.598, "b": 4.167, "c": 7.135, "beta": 90.69}, "sites": [["Ca", "4i", 0.0593, 0, 0.256], ["Ir", "4i", 0.2157, 0, 0.7489], ["Ga", "4i", 0.3406, 0, 0.4447], ["Al", "4i", 0.3264, 0, 0.0605]], "relaxed_in": "r²SCAN", "starting_structure": "a calculated one from the Open Quantum Materials Database"}, "ground_state": {"method": "r²SCAN", "program": "our DFT code", "energy_above_hull_meV_per_atom": 64, "magnetic_order": "none"}, "run_times": {"this_property": ["Our DFT code, r²SCAN single point with Bader charges (8 atoms, 576 k-points): 14 s on 16 vCPUs (AMD EPYC)."]}}